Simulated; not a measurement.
{"formula": "Li2BaThBr8", "space_group": "P2/m", "property": "electric field gradients and quadrupole couplings", "method": {"name": "r²SCAN+rVV10", "program": "dft", "known_error": "In our tests on 74 crystals, 83 quadrupole couplings of various elements lay typically 10% from the measured ones, and within 25% four times in five, though small ones can be far off."}, "notes": ["The gradients are for atoms at rest. Vzz is the tensor's principal value of largest size. A coupling is the size of eQVzz/h, for the isotope's tabulated quadrupole moment Q (Stone, IAEA, INDC(NDS)-0833, 2021). A site's number counts its element's sites in the structure's order.", "Spin–orbit coupling is left out, which can move the gradients at and beside Th. In our tests it moved some heavy elements' by next to nothing, and Bi's in Bi₂Se₃ by over half.", "We haven't compared a gradient at Th with measurement, so the known error doesn't cover it.", "The remaining notes are on the crystal's structure and ground state.", "The gap of a halide in r²SCAN+rVV10 is typically 25 to 35% too narrow, by our tests.", "With spin–orbit coupling a gap in r²SCAN+rVV10 is usually too narrow, so it needn't be nearer the real one than the gap without."], "caution": "Some of these results are doubtful; see the notes after them.", "values": {"sites": {"Li": {"Vzz_1e21_V_per_m2": -0.037, "asymmetry": 0.99, "isotope": "7Li", "quadrupole_coupling_size_MHz": 0.035, "highest_NQR_line_MHz": 0.02}, "Ba": {"Vzz_1e21_V_per_m2": 8.54, "asymmetry": 0.87, "isotope": "137Ba", "quadrupole_coupling_size_MHz": 48.7, "highest_NQR_line_MHz": 27.3}, "Th": {"Vzz_1e21_V_per_m2": -23.9, "asymmetry": 0.42, "isotope": "229Th", "quadrupole_coupling_size_MHz": 1794, "highest_NQR_line_MHz": 521}, "Br1": {"Vzz_1e21_V_per_m2": -5.53, "asymmetry": 0.06, "Vzz_axis": "at 78° to its shortest bond (to Li)", "isotope": "79Br", "quadrupole_coupling_size_MHz": 41.3, "highest_NQR_line_MHz": 20.7}, "Br2": {"Vzz_1e21_V_per_m2": 6.38, "asymmetry": 0.78, "Vzz_axis": "towards a neighbouring Th", "isotope": "79Br", "quadrupole_coupling_size_MHz": 47.6, "highest_NQR_line_MHz": 26.1}, "Br3": {"Vzz_1e21_V_per_m2": -10.5, "asymmetry": 0.93, "Vzz_axis": "at 77° to its shortest bond (to Li)", "isotope": "79Br", "quadrupole_coupling_size_MHz": 78.3, "highest_NQR_line_MHz": 44.5}}}, "structure": {"cell": {"a": 6.557, "b": 9.389, "c": 6.575, "beta": 95.42}, "sites": [["Li", "2i", 0, 0.1916, 0], ["Ba", "1g", 0.5, 0, 0.5], ["Th", "1h", 0.5, 0.5, 0.5], ["Br", "2m", 0.2174, 0, 0.8567], ["Br", "2n", 0.2496, 0.5, 0.819], ["Br", "4o", 0.2434, 0.2759, 0.3198]], "relaxed_in": "r²SCAN+rVV10", "starting_structure": "a calculated one from the Alexandria database"}, "ground_state": {"method": "r²SCAN+rVV10", "program": "dft", "energy_above_hull_meV_per_atom": 101, "magnetic_order": "none"}, "notes_on_the_results": {"notes": ["By Löwdin's projections, Br1's p orbital along the axis of Vzz holds 1.91 electrons, and the two across it 1.87 each on average; Br2's p orbital along the axis of Vzz holds 1.72 electrons, and the two across it 1.83 each on average; Br3's p orbital along the axis of Vzz holds 1.87 electrons, and the two across it 1.77 each on average. These counts move charge from anions to cations, so they compare only between sites with like neighbours, and to about 0.03 electron. In our tests an imbalance of under 0.2 electron followed the gradient poorly.", "Where the asymmetry is near 1, Vzz's sign and axis say little."]}, "run_times": {"this_property": ["r²SCAN+rVV10 single point with electric field gradients (12 atoms, 96 k-points): 5 s on 16 vCPUs (AMD EPYC).", "r²SCAN+rVV10 single point (12 atoms, 96 k-points): 6 s on 16 vCPUs (AMD EPYC).", "Together these used 2.9 vCPU-minutes."]}}